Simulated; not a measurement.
{"formula": "SrCa4Pd", "space_group": "Immm", "property": "plasma frequency and Fermi velocity", "method": {"name": "r²SCAN", "program": "The DFT code and BoltzTraP2 26.3.1", "known_error": "In our tests on 28 metals, its plasma frequencies missed the measured ones by 13% in the median and were mostly too high, most of all in the magnets Fe and FeSn, at 1.7 and 2.6 times the measured."}, "notes": ["BoltzTraP2 interpolated the bands from 4098 irreducible k-points. The sums over the Fermi surface are at 300 K, without spin–orbit coupling. The plasma frequency is Drude's, unscreened. All electrons are taken to have one mean free path λ, which isn't calculated. Correlations that make electrons heavier are left out."], "structure": {"cell": {"a": 6.629, "b": 7.964, "c": 17.616}, "sites": [["Sr", "4i", 0, 0, 0.2021], ["Ca", "4g", 0, 0.2307, 0], ["Ca", "4j", 0.5, 0, 0.3389], ["Ca", "8l", 0, 0.2485, 0.3955], ["Pd", "4f", 0.2886, 0.5, 0]], "relaxed_in": "r²SCAN", "starting_structure": "a calculated one from the Alexandria database"}, "values": {"plasma_frequency_eV": 2.6, "rms_fermi_velocity_1e5_m_per_s": 3.63, "resistivity_times_mean_free_path_1e-16_ohm_m2": 28.5, "lowest_plasma_frequency_eV": 2.42, "highest_plasma_frequency_eV": 2.73, "resistivity_times_mean_free_path_along_best_axis_1e-16_ohm_m2": 24.6, "resistivity_times_mean_free_path_along_worst_axis_1e-16_ohm_m2": 33.1}, "ground_state": {"method": "r²SCAN", "program": "dft", "energy_above_hull_meV_per_atom": 61, "magnetic_order": "none"}, "notes_on_the_results": {"notes": ["The plasma frequency is 2.73 eV along a, 2.64 along b and 2.42 along c, with a root mean square of 2.60. On their own k-mesh, these sums have 0.76 states per eV and atom at the Fermi level.", "The resistivity times λ is 24.6 × 10⁻¹⁶ Ω m² along a, 29.0 along b and 33.1 along c, with a harmonic mean of 28.5."]}, "run_times": {"this_property": ["r²SCAN single point with band energies, 13 runs (12 atoms, 120 k-points): from 8 s (bands at 34 k-points) to 86 s (bands at 1,366 k-points) on 16 vCPUs, summing to 7.1 min.", "BoltzTraP2, band interpolation and Boltzmann transport, 5 runs (12 atoms, 11 bands): from 3 s (34 irreducible k-points) to 11 s (1,455 irreducible k-points) on 4 vCPUs (AMD EPYC), summing to 24 s.", "BoltzTraP2, band interpolation and Boltzmann transport (12 atoms, 11 bands, 4,098 irreducible k-points): 80 s on 32 vCPUs (AMD EPYC).", "Together these used 2.6 vCPU-hours."]}}